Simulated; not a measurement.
{"formula": "Pr2Mo4O15", "space_group": "P-1", "property": "band gap under pressure", "method": {"name": "r²SCAN, from cells of slightly less and more volume with the shape and atoms relaxed, at 0 K", "program": "our DFT code", "known_error": "In our tests of r²SCAN on nine mostly stiff crystals without moments, the gap's dE/d ln V was on average 1.0 eV from the measured one and its dE/dP 7 meV per GPa, though a soft crystal's error per GPa can be many times that; none of those tests used our PAW files with 4f in the core."}, "notes": ["The remaining notes are on the crystal's structure and ground state.", "Pr is calculated as trivalent, with its 4f electrons held in the core, so their moment and levels are left out. Its PAW file is pslibrary's, regenerated with an added f projector that was set by agreement with VASP.", "Pr's filled 4f level can really lie above the anions' bands, and narrow the gap greatly.", "The gap in r²SCAN is usually too narrow, unless a real 4f level lies inside it."], "caution": "Some of these results are doubtful; see the notes after them.", "values": {"gap_slope_with_pressure_meV_per_GPa": null, "gap_slope_with_log_volume_eV": null, "least_direct_gap_slope_with_log_volume_eV": null, "hydrostatic_bulk_modulus_GPa": null}, "structure": {"cell": {"a": 7.326, "b": 7.558, "c": 11.973, "alpha": 88.6, "beta": 82.35, "gamma": 85.54}, "sites": [["Pr", "2i", 0.1794, 0.0964, 0.2232], ["Pr", "2i", 0.2716, 0.6011, 0.7787], ["Mo", "2i", 0.0687, 0.7556, 0.4772], ["Mo", "2i", 0.218, 0.5803, 0.1268], ["Mo", "2i", 0.2704, 0.0832, 0.8726], ["Mo", "2i", 0.4092, 0.3302, 0.4644], ["O", "2i", 0.0679, 0.4101, 0.1811], ["O", "2i", 0.0885, 0.7446, 0.6227], ["O", "2i", 0.1299, 0.9544, 0.4077], ["O", "2i", 0.1477, 0.9153, 0.8157], ["O", "2i", 0.154, 0.7863, 0.191], ["O", "2i", 0.1696, 0.2767, 0.5438], ["O", "2i", 0.2018, 0.5762, 0.4142], ["O", "2i", 0.2007, 0.1062, 0.0173], ["O", "2i", 0.2099, 0.6102, 0.9823], ["O", "2i", 0.2362, 0.2912, 0.8063], ["O", "2i", 0.391, 0.2486, 0.3288], ["O", "2i", 0.4138, 0.5097, 0.5945], ["O", "2i", 0.4429, 0.5038, 0.1478], ["O", "2i", 0.4552, 0.8285, 0.4793], ["O", "2i", 0.4959, -0.0065, 0.1502]], "relaxed_in": "r²SCAN", "starting_structure": "a calculated one from the Materials Project"}, "ground_state": {"method": "r²SCAN", "program": "our DFT code", "energy_above_hull_meV_per_atom": 10, "band_gap_eV": 3.32, "magnetic_order_without_4f_moments": "none"}, "notes_on_the_results": {"notes": ["Under pressure the structure rearranges, with atoms moving by up to 0.12 Å, so the numbers that follow may be far off, and don't count as results. With 2% less and more volume (steps of 0.02 in ln V), and the shape and atoms relaxed, the pressure changes by +1.21 and −0.88 GPa, which is a bulk modulus of 52.3 GPa. Each 1% of volume changes a by 0.47%, b by 0.34% and c by 0.15%, and the angles too. The r²SCAN gap changes by −88 meV when squeezed and by +112 meV when stretched. Those make no single slope. The squeezed side alone gives a dE/d ln V of 4.38 eV and the stretched side 5.61, and neither counts as a result. The least direct gap changes by −94 meV when squeezed and by +111 meV when stretched. Those make no single slope. The squeezed side alone gives a dE/d ln V of 4.72 eV and the stretched side 5.55, and neither counts as a result."]}, "run_times": {"this_property": ["Our DFT code, r²SCAN relaxation in a fixed cell, 11 runs (42 atoms, 60 k-points): from 1.7 min (6 steps) to 4.9 min (8 steps) on 16 vCPUs (Intel Xeon), summing to 36 min.", "Our DFT code, r²SCAN single point with band energies, 3 runs (42 atoms, 18 k-points): from 33 s to 50 s (both of those: bands at 38 k-points) on 16 vCPUs (Intel Xeon), summing to 1.9 min.", "Together these used 10 vCPU-hours."]}}